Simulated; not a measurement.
{"formula": "ZrO2", "space_group": "Pca2_1", "property": "a dopant's or impurity's charge states, levels and formation energy", "of": {"defect": "B on O's site", "site": ["O", "4a", 0.2294, 0.9637, 0.7512]}, "series": ["Guests on O's site in ZrO2 (Pca2_1)", "B on O's site in different crystals"], "results": {"r²SCAN": {"method": {"name": "r²SCAN supercell at one k-point, searched from several starting structures in PBEsol, corrected for its size, and set against HSE06's band edges, with the energies of the states that are stable or nearly so from a larger supercell of 192 atoms", "program": "VASP 6.6.1 for the supercells and the alignment of the band edges, and our DFT code for the host's permittivities, gap in HSE06 and competing phases, with our own scripts for the search, the relaxations and the size correction", "known_error": "As it's run here, against 16 measured levels of s and p elements on a site (12 in Si or Ge), this method was 0.09 eV off on average, or 7% of the gap (34% at worst), where guessing mid-gap is 31% off. That passed our mark. It gave no value for 2 more. The tests of the method as it's run here weren't blind: the calculation, and our rules for which values count, were refined after results on those cases had been seen, though nothing was fitted to them. Formation energies were checked only for 8 interstitial 3d metals in Si, and were 0.43 eV (16%) from measured ones on average, and mostly too low.", "formation_energies": "They are VASP's, all lowered by 0.20 eV, which is our DFT code's difference from it on single points at a charge of +3, each with its own elements. That is because VASP's PAW files here are lighter."}, "values": {"host_band_gap_in_HSE06_eV": 5.5, "stable_charges": [3, 1, -3], "further_charges_may_be_stable": true, "transition_levels": [{"charges": "+3/+1", "above_valence_band_eV": 3.79, "below_conduction_band_eV": 1.71}, {"charges": "+1/-3", "above_valence_band_eV": 4.19, "below_conduction_band_eV": 1.31}], "formation_energy_with_fermi_level_at_valence_band_top_eV": {"+3": -6.67, "+2": -2.77, "+1": 0.91, "-1": 9.4, "-2": 13.57, "-3": 17.67}, "formation_energy_with_fermi_level_in_mid_gap_eV": null, "growth_for_these_energies": {"favours_the_defect": "most", "chemical_potentials_from_elements_at_0_K_eV": {"B": -1.37, "O": -5.37}, "in_equilibrium_with": ["solid ZrB₂ from the Materials Project"]}, "capture_of_a_carrier": {"charge_before": 1, "captures": "hole", "zero_phonon_line_eV": 3.68, "relaxation_energy_eV": 0.82, "mean_phonon_energy_meV": 70, "huang_rhys_factor": 11.6, "classical_barrier_to_nonradiative_capture_eV": 2.52, "emission_peak_if_radiative_eV": 2.87, "emission_width_at_300_K_eV": 0.6}}, "bader_charges": {"method": "Bader's partition of r²SCAN's density in our DFT code, on VASP's structures and spins, in units of e. They are usually much smaller than formal charges.", "by_the_cell's_charge": {"+3": {"guest": 1.37, "atom_that_it_replaces": -1.35, "nearest_neighbours": [{"element": "O", "count": 3, "mean_charge": -1.51, "in_the_perfect_crystal": -1.34}]}, "+1": {"guest": 0.35, "atom_that_it_replaces": -1.35, "nearest_neighbours": [{"element": "O", "count": 2, "mean_charge": -1.49, "in_the_perfect_crystal": -1.35}]}, "−3": {"guest": -1.6, "atom_that_it_replaces": -1.35, "nearest_neighbours": [{"element": "Zr", "count": 4, "mean_charge": 2.34, "in_the_perfect_crystal": 2.69}]}}}, "second_code": {"method": "Our DFT code repeated the stable states in r²SCAN as single points on VASP's structures and spins, with its own PAW files and its own energies of the elements. It then searched each for a lower electronic state, with the spin free and the atoms held. The structures, the band edges, any change in a larger supercell and any hydrogen-like estimate are taken from the first calculation, so those aren't checked.", "levels_above_valence_band": {"(+3/+1)": {"VASP_eV": 3.79, "dft_eV": 3.82, "difference_as_percent_of_the_gap": 0.6}}, "search_by_charge": {"+3": "It found no state more than 0.05 eV lower.", "+1": "It found no state more than 0.05 eV lower.", "−3": "It found no state more than 0.05 eV lower."}}, "g0w0": {"method": "Our DFT code ran G₀W₀ from r²SCAN, without spin–orbit coupling, on the host's own cell, with a k-mesh of 3×3×3, and on the defect's closed shells, with the supercell's 96 sites and one k-point. A closed shell's quasiparticle gives the level with the atoms held, and our own code corrects that for the cell's size, taking its charge as a point. VASP's energy of the relaxation that follows is added where an electron leaves, and subtracted where one arrives. A level that takes several electrons at once is the mean of its steps. These levels weren't converged in the cell's size or checked against measurements, and a d or f level can depend strongly on the functional from which G₀W₀ starts.", "host's_gap_eV": 5.74, "levels": {"(+3/+1)": {"r²SCAN's_level_as_percent_of_HSE06's_gap": 69, "G₀W₀'s_level_above_its_valence_band_eV": 3.9, "as_percent_of_its_gap": 68, "steps": [{"from_charge": 3, "to_charge": 2, "G₀W₀'s_level_with_the_atoms_held_eV": 5.08, "change_in_a_larger_supercell_eV": -0.04}, {"from_charge": 1, "to_charge": 2, "G₀W₀'s_level_with_the_atoms_held_eV": 2.92, "r²SCAN's_relaxation_energy_eV": 0.82, "change_in_a_larger_supercell_eV": -0.04}]}}}}, "HSE06": {"method": {"name": "HSE06 supercell at one k-point, with the atoms relaxed from where r²SCAN left them after a search in PBEsol, and corrected for its size, with r²SCAN's changes of energy in a larger supercell of 192 atoms", "program": "Our DFT code, after the semilocal runs in VASP 6.6.1, with our own scripts for the search, the relaxations and the size correction", "known_error": "As it's run here, against 18 measured levels of s and p elements on a site (13 in Si or Ge), this method was 0.08 eV off on average, or 9% of the gap (36% at worst), and mostly too high, where guessing mid-gap is 32% off. That passed our mark. The tests of the method as it's run here weren't blind: the calculation, and our rules for which values count, were refined after results on those cases had been seen, though nothing was fitted to them."}, "values": {"host_band_gap_eV": 5.53, "stable_charges": null, "transition_levels": [{"charges": "+3/+1", "above_valence_band_eV": 3.95, "below_conduction_band_eV": 1.58}, {"charges": "+1/-3", "above_valence_band_eV": null, "below_conduction_band_eV": null}]}}, "DD-RSH-CAM": {"method": {"name": "DD-RSH-CAM supercell at one k-point, with the atoms relaxed from where r²SCAN left them after a search in PBEsol, and corrected for its size, with r²SCAN's changes of energy in a larger supercell of 192 atoms", "program": "Our DFT code, after the semilocal runs in VASP 6.6.1, with our own scripts for the search, the relaxations and the size correction", "known_error": "As it's run here, against 16 measured levels of s and p elements on a site (13 in Si or Ge), this method was 0.10 eV off on average, or 10% of the gap (42% at worst), and mostly too high, where guessing mid-gap is 31% off. That passed our mark. It gave no value for 2 more. The tests of the method as it's run here weren't blind: the calculation, and our rules for which values count, were refined after results on those cases had been seen, though nothing was fitted to them."}, "values": {"host_band_gap_eV": 6.48, "stable_charges": null, "transition_levels": [{"charges": "+3/+1", "above_valence_band_eV": 4.66, "below_conduction_band_eV": 1.81}, {"charges": "+1/-3", "above_valence_band_eV": null, "below_conduction_band_eV": null}]}}}, "explaining_quantities": {"about": "These are for the first supercell, and the charges that came out stable, except those whose energy is only an estimate. Each functional relaxes from the last one's structure, and stops once it's predicted to gain under 8 meV more (16 in r²SCAN, after its first step), so distances may be a few hundredths of an Å off its own minimum, or still the last one's. One k-point can split bonds that should be equal, by as much as 6% for a soft centre in a narrow gap, and so a splitting of that size doesn't show a real distortion. A guest's move off its site may be false too. Orbitals are Kohn–Sham ones at the supercell's one k-point, which misses the band edges, and count from that functional's own valence-band top with no correction for the cell's charge, so they aren't transition levels. The nearest atoms needn't all be bonded.", "host_band_edges_on_r²SCAN's_structure_with_the_mean_potentials_aligned": {"r²SCAN": {"valence_band_top_eV": 0.0, "conduction_band_bottom_eV": 4.39}, "HSE06": {"valence_band_top_eV": -0.73, "conduction_band_bottom_eV": 4.77}}, "host_static_permittivity_in_r²SCAN_principal_values": [21.9, 27.6, 28.1], "r²SCAN": {"moments_and_shares": "within VASP's atomic spheres", "nearest_atoms_of_the_replaced_atom_Å": {"Zr": [2.13, 2.14, 2.26, 2.27], "O": [2.54, 2.56, 2.56]}, "by_charge": {"+3": {"no_atom_moved_in_this_functional": true, "nearest_atoms_Å": {"O": [1.48, 1.54], "Zr": [2.44, 2.47, 2.73, 2.83]}, "guest_off_its_site_Å": 1.53, "largest_move_of_a_host_atom_Å": 0.81, "the_cell's_moment_μB": 0, "highest_filled_orbital": {"eV": 1.89, "percent_on_the_guest": 20}, "lowest_empty_orbital": {"eV": 4.17, "percent_on_the_guest": 2}}, "+1": {"nearest_atoms_Å": {"O": [1.5, 1.53, 2.65, 2.72], "Zr": [2.3, 2.36, 2.36]}, "guest_off_its_site_Å": 1.1, "largest_move_of_a_host_atom_Å": 0.59, "the_cell's_moment_μB": 0, "highest_filled_orbital": {"eV": 2.73, "percent_on_the_guest": 25}, "lowest_empty_orbital": {"eV": 4.28, "percent_on_the_guest": 1}}, "-3": {"nearest_atoms_Å": {"Zr": [2.12, 2.13, 2.14, 2.15], "O": [2.67, 2.72, 2.72]}, "guest_off_its_site_Å": 0.1, "largest_move_of_a_host_atom_Å": 0.19, "the_cell's_moment_μB": 0, "highest_filled_orbital": {"eV": 2.55, "percent_on_the_guest": 29}, "lowest_empty_orbital": {"eV": 4.46, "percent_on_the_guest": 0}}}}, "HSE06": {"moments_and_shares": "Hirshfeld's and Voronoi's, in our DFT code", "nearest_atoms_of_the_replaced_atom_Å": {"Zr": [2.13, 2.13, 2.26, 2.29], "O": [2.54, 2.56, 2.56]}, "by_charge": {"+3": {"is_settled": false, "nearest_atoms_Å": {"O": [1.47, 1.53], "Zr": [2.41, 2.49, 2.75, 2.8]}, "guest_off_its_site_Å": 1.51, "largest_move_of_a_host_atom_Å": 0.82, "the_cell's_moment_μB": 0, "highest_filled_orbital": {"eV": 2.24, "percent_on_the_guest": 33}, "lowest_empty_orbital": {"eV": 5.29, "percent_on_the_guest": 4}}, "+1": {"is_settled": false, "nearest_atoms_Å": {"O": [1.5, 1.54, 2.65, 2.72], "Zr": [2.29, 2.35, 2.36]}, "guest_off_its_site_Å": 1.1, "largest_move_of_a_host_atom_Å": 0.59, "the_cell's_moment_μB": 0, "highest_filled_orbital": {"eV": 3.18, "percent_on_the_guest": 34}, "lowest_empty_orbital": {"eV": 5.42, "percent_on_the_guest": 2}}, "-3": {"is_settled": false, "nearest_atoms_Å": {"Zr": [2.12, 2.13, 2.14, 2.15], "O": [2.67, 2.72, 2.72]}, "guest_off_its_site_Å": 0.11, "largest_move_of_a_host_atom_Å": 0.19, "the_cell's_moment_μB": 0, "highest_filled_orbital": {"eV": 3.01, "percent_on_the_guest": 41}, "lowest_empty_orbital": {"eV": 5.59, "percent_on_the_guest": 0}}}}, "DD-RSH-CAM": {"moments_and_shares": "Hirshfeld's and Voronoi's, in our DFT code", "nearest_atoms_of_the_replaced_atom_Å": {"Zr": [2.11, 2.12, 2.26, 2.32], "O": [2.54, 2.56, 2.57]}, "by_charge": {"+3": {"is_settled": false, "nearest_atoms_Å": {"O": [1.52], "Zr": [2.41, 2.5, 2.75, 2.81]}, "guest_off_its_site_Å": 1.52, "largest_move_of_a_host_atom_Å": 0.86, "the_cell's_moment_μB": 0, "highest_filled_orbital": {"eV": 2.7, "percent_on_the_guest": 33}, "lowest_empty_orbital": {"eV": 6.23, "percent_on_the_guest": 4}}, "+1": {"is_settled": false, "nearest_atoms_Å": {"O": [1.48, 1.54, 2.64, 2.72], "Zr": [2.31, 2.35, 2.37]}, "guest_off_its_site_Å": 1.11, "largest_move_of_a_host_atom_Å": 0.62, "the_cell's_moment_μB": 0, "highest_filled_orbital": {"eV": 3.61, "percent_on_the_guest": 34}, "lowest_empty_orbital": {"eV": 6.35, "percent_on_the_guest": 3}}, "-3": {"is_settled": false, "nearest_atoms_Å": {"Zr": [2.13, 2.14, 2.15, 2.16], "O": [2.67, 2.73, 2.74]}, "guest_off_its_site_Å": 0.13, "largest_move_of_a_host_atom_Å": 0.2, "the_cell's_moment_μB": 0, "highest_filled_orbital": {"eV": 3.35, "percent_on_the_guest": 42}, "lowest_empty_orbital": {"eV": 6.53, "percent_on_the_guest": 1}}}}}, "structure": {"host": {"relaxed_in": "r²SCAN", "relaxed_by": "our DFT code", "cell": {"a": 5.286, "b": 5.072, "c": 5.097}, "sites": [["Zr", "4a", 0.0306, 0.2335, 0], ["O", "4a", 0.1342, 0.4323, 0.3583], ["O", "4a", 0.2294, 0.9637, 0.7512]], "starting_structure": "a calculated one from the Materials Project"}, "defect_in_r²SCAN": {"supercell_vectors_Å": [[10.572, 0.0, 0.0], [5.286, -10.144, 0.0], [5.286, 0.0, -10.195]], "the_16_nearest_atoms_from_the_guest_by_charge_Å": {"+3": [["O", -1.31, -0.64, -0.11], ["O", 0.32, 0.75, 1.23], ["O", 0.98, -1.17, -0.15], ["Zr", -1.0, 0.29, -2.2], ["Zr", 2.38, 0.25, 0.62], ["Zr", -0.66, -2.58, 0.58], ["Zr", -0.72, 2.68, 0.53], ["O", -2.21, 1.63, -0.78], ["O", -0.12, -1.58, 2.43], ["O", -0.06, -1.43, -2.78], ["O", -2.04, 1.6, 1.8], ["Zr", -0.99, 0.18, 3.05], ["Zr", -3.3, 0.29, 0.51], ["O", 0.63, 1.27, -3.22], ["O", 3.1, 1.62, -0.77], ["Zr", 1.69, -2.42, -2.08]], "+1": [["O", 0.41, 0.45, 1.37], ["O", -1.1, -1.06, -0.04], ["Zr", 2.18, -0.54, 0.45], ["Zr", -0.98, -0.28, -2.12], ["Zr", -0.88, 2.13, 0.52], ["O", 1.26, -2.33, -0.11], ["O", -2.39, 1.0, -0.83], ["O", -2.14, 0.98, 1.76], ["O", 1.04, 2.92, -0.22], ["O", -0.15, -2.15, 2.37], ["Zr", -1.07, -0.44, 2.99], ["Zr", -0.6, -3.13, 0.48], ["O", 3.0, 0.96, -0.82], ["Zr", 1.66, 2.06, -2.03], ["O", 0.59, 0.65, -3.24], ["Zr", -3.38, -0.32, 0.46]], "-3": [["Zr", -1.4, -0.87, -1.33], ["Zr", -1.06, 1.39, 1.22], ["Zr", 1.52, -0.88, 1.22], ["Zr", 1.14, 1.33, -1.24], ["O", 0.17, 0.08, 2.66], ["O", 0.13, 0.08, -2.71], ["O", 0.6, 2.62, 0.44], ["O", 2.74, 0.52, -0.04], ["O", -2.76, 0.42, -0.03], ["O", 0.71, -2.76, 0.62], ["O", -2.06, -2.03, 0.5], ["O", -0.55, -2.65, -2.02], ["O", -0.53, 2.53, -2.18], ["O", -2.5, 0.41, 2.52], ["O", 2.1, -1.98, -2.11], ["O", -2.51, 0.52, -2.6]]}}}, "notes": {"on all the methods": ["Charges from +3 to −3 were calculated, in a supercell of 96 atoms whose images lie 10.6 Å apart. There, at one mean-value k-point, away from Γ, VASP relaxed 223 defect structures with PBEsol, and then, with r²SCAN, the best at each charge that the defect held. A relaxation stops, often at its first step in the second functional, once it is predicted to gain under 4 meV more in the first or 8 meV in the second (16 after its first step), and that gain is counted. One that runs out of steps may have up to 50 meV left. The size correction (after Kumagai and Oba) uses a static permittivity of 22 to 28 by axis. Of the structures in PBEsol, 64 began from random distortions on the reported site, at charges of +3, +2, +1, −1, −2 and −3, and two of these came to no usable end. Where PBEsol left other forms near the best there, the lowest few were relaxed in r²SCAN too. Last, eleven in PBEsol began from the best structure of a nearby charge, which led to a lower state at a charge of 0. That stage, with its finds carried to nearby charges, lowered the first supercell's own state by 0.48 eV at 0. Each of two sites of O had its own search through the charges. The numbers here are for the site O2, on which the defect costs least in PBEsol at a charge of −3.", "The levels on the other site are only for information, and are from r²SCAN's energies in the first supercell, counted from HSE06's valence-band top. On O1 it costs 0.09 eV more in mid-gap, and has (+3/+2) at 3.79 eV; (+2/+1) at 3.81 eV; (+1/0) at 3.90 eV; (0/−1) at 3.97 eV; (−1/−3) at 4.45 eV.", "Only the nearest neighbours are listed, so longer bonds may be left out.", "An element's sites are numbered in the order in which the structure lists them.", "Every value leaves out spin–orbit coupling, which in r²SCAN hardly changes the host's gap.", "The host was relaxed with its symmetry kept. On a coarser k-mesh that both codes took, VASP's gap with the supercell's PAW files differs from our DFT code's in HSE06 by +0.004 eV (+0.1%), and in DD-RSH-CAM by +0.013 eV (+0.2%).", "DD-RSH-CAM's share of exact exchange comes from the electronic permittivity in r²SCAN, and wasn't made self-consistent. Fitted to the screening in the random-phase approximation on r²SCAN's bands, its inverse range is 1.49 Å⁻¹.", "The search can still miss a lower structure. In 91 settled defects of a random sample, twelve further random starting structures at each charge that they held lowered the least energy at some Fermi level by over 0.1 eV in 11, in r²SCAN's first supercell. The median of those falls was 0.4 eV (17% of the gap), and the largest 1.9 eV. Counting unstable charges too, 27 of 424 states fell by over 0.1 eV. This record's values include no such further random structures.", "At a charge of 0, the search's last stage replaced its earlier state, for a gain of under 0.5 eV. That earlier state could still be the lower in a larger supercell or a hybrid.", "To scale any error here, 0.1 eV is 1.8% of this crystal's gap in HSE06. The tests and other runs of ours that the methods' notes cite mostly used earlier builds of the programs."], "on r²SCAN": ["Aligned by the mean electrostatic potential, HSE06's valence-band top lies 0.73 eV below r²SCAN's, and its conduction-band bottom 0.38 eV above r²SCAN's, whose gap is 4.39 eV with the supercell's settings. Unless it is said below, a deep level stays put while those edges move, so its depth changes by that edge's shift.", "With r²SCAN, VASP also relaxed the states that are stable or nearly so in a larger supercell, of 192 atoms whose images lie 14.4 Å apart, and corrected them likewise. That changed their energies by +0.11 eV at +3, +0.07 eV at +2, +0.03 eV at +1, −0.01 eV at −1, −0.02 eV at −2 and 0.00 eV at −3. The results include those changes, while the structures and the relaxation that follows a capture are the first cell's. Any other charge takes the change of the nearest one that was repeated. Counting from the valence-band top, the first cell alone gave (+3/+1) at 3.83 eV; (+1/−3) unsettled at 4.20 eV. A still larger cell might move the formation energy by up to as much again, either way.", "The level (+3/+1) takes more than one electron at once (negative U), and there the charge +2 lies 0.10 eV higher. The level (+1/−3) is where those two charges cross, but the charge 0 may be stable between them, since the search for a trapped electron found, as its lowest, one that has at most a quarter of its orbital on any one atom, and whose depth this method can't give. Such a carrier can still be a small polaron that one atom shares with its neighbours. By r²SCAN or r²SCAN+rVV10, with the self-interaction taken out, most that we examined had over two thirds of their orbital on seven atoms. Whatever that state's energy, the charges +1 and −1 cross 4.25 eV above the valence-band top and 1.25 eV below the conduction-band bottom, so the donor level is at least that deep. The charge of −3 may not be stable at all, since the state at a charge of 0 may lie lower.", "At a charge of −3, it has 4 Zr at 2.12 to 2.15 Å and 3 O at 2.67 to 2.72 Å, where O had 4 Zr at 2.13 to 2.27 Å and 3 O at 2.55 Å. At a charge of +1, it has 2 O at 1.50 to 1.53 Å and 1 Zr at 2.30 Å, where O had 4 Zr at 2.13 to 2.27 Å and 3 O at 2.55 Å (of which 3 Zr are now 2.36 to 3.33 Å away and 2 O are now 3.10 to 3.36 Å away), and lies 1.1 Å off the site.", "At a charge of −1 it or the atoms near it can rearrange, but the best such structure that was found misses being stable by 0.11 eV where it comes nearest: it has 2 O at 1.53 to 2.59 Å and 4 Zr at 2.16 to 2.43 Å, where O had 4 Zr at 2.13 to 2.27 Å and 3 O at 2.55 Å (of which 1 O is now 2.84 Å away), and lies 0.6 Å off the site.", "At a charge of +1 the defect can capture a hole from the valence-band top, which frees 3.68 eV. The atoms then move, by 2.0 amu^½ Å in mass-weighted distance, and give 0.82 eV to phonons, so the emission peaks at 2.87 eV. Of that relaxation, 0.30 eV is the correction for the cell's size, mostly for the ions' polarisation beyond it. The motion and its forces are only those within the cell. By the forces that set off that motion, the phonons' mean energy is 70 meV, and so the Huang–Rhys factor is 12. That makes the band 0.56 eV wide at half its height in the cold, and 0.60 eV at 300 K. The two states' parabolas cross 2.5 eV up, which is the classical barrier to capture without light. Any error in HSE06's gap passes into these energies. This capture is at the level (+2/+1), 3.68 eV above the valence-band top and 1.81 eV below the conduction-band bottom. That isn't among the levels above, since the state at a charge of +2 misses being stable by 0.10 eV where it comes nearest. Stiff modes rule the phonons' mean energy, so the Huang–Rhys factor is a lower bound. The hole is taken from its band's edge, though by this method it first traps itself in this crystal, by 0.52 eV, which would lower the zero-phonon line by as much. In our tests of an earlier version of this method in GaN, emission peaks were 0.15 to 0.9 eV too low, or 4 to 26% of its gap.", "The search stops at a charge of +3, though the defect may have more electrons to lose. So a level may be missing, and the formation energy too high where the Fermi level is low. Runs beyond it were made, but some didn't settle or moved atoms too far out for this cell.", "These further numbers aren't settled. A state at a charge of 0 isn't counted, since a carrier might trap itself more deeply. If it is counted, then by r²SCAN's own states, at +3, +2, +1, 0, −1, −2 and −3, (+1/−3) lies 1.31 eV below the conduction-band bottom, and the metastable (+1/0) lies 1.28 eV below the conduction-band bottom. At a charge of 0 the search for a trapped electron found one that is bound by 0.78 eV, but only 24% of it lies on its leading atom. The distortion that traps the electron costs 0.76 eV, so that its light would peak at 3.96 eV.", "These numbers aren't settled, and are only for information. In mid-gap the formation energy came out at 1.58 eV.", "O₂ is taken as no richer than at 1000 K and 1 bar, and all else is at 0 K. With the Fermi level less than 2.22 eV above the valence-band top its energy is below zero, so it would form until it had pushed the Fermi level back.", "HSE06 often makes so wide a gap too narrow, by a few tenths of an eV or, in the widest, by over 2 eV, so levels may lie further from one edge or both than is given, and one just inside the true gap may be missed. The edges' error also passes into the formation energies of charged states, and of those with a shallow or localised carrier.", "The chemical potentials rest on energies at 0 K in r²SCAN, by our DFT code, of the elements, the host and any competing phases, each relaxed within its symmetry and searched for lower magnetic states in small cells. Those phases were picked from lists of known and predicted crystals by earlier calculations and learned potentials' estimates, so one may have been missed. Unmeasured cells that seem to be only the host with a little of the guest weren't counted.", "The formation energy depends only on the difference between the two chemical potentials, and other pairs may give the same."], "on HSE06": ["Our DFT code then relaxed the perfect cell and seven of the defect's structures in HSE06, on the same lattice. The perfect cell's atoms moved by up to 0.02 Å, which gained 0.05 eV, and the defect's structures were given the same moves beforehand. The valence-band top and the gap of 5.53 eV are HSE06's by our DFT code for the crystal's own cell, whose atoms were relaxed likewise, but on a k-mesh and with its symmetry kept. That widened the gap by 0.03 eV.", "At each structure's end our DFT code searched for a lower electronic state, with the net spin free. The atoms were held in that search, so it can miss a state that is lower only once they have moved. For the states that count it found none more than 0.03 eV lower.", "With r²SCAN, VASP also relaxed the states that are stable or nearly so in a larger supercell, of 192 atoms whose images lie 14.4 Å apart, and corrected them likewise. That changed their energies by +0.11 eV at +3, +0.07 eV at +2, +0.03 eV at +1, −0.01 eV at −1, −0.02 eV at −2 and 0.00 eV at −3. HSE06 wasn't run in that cell, and its energies at those charges are given the same changes. Any other charge takes the change of the nearest one that was repeated.", "As the Fermi level rises through the gap, the defect's charge seems to go from +3 to +1, then −3. (+3/+1) lies 3.95 eV above the valence-band top and 1.58 eV below the conduction-band bottom. It takes more than one electron at once (negative U), and there the charge +2 lies 0.20 eV higher. (+1/−3) isn't settled: at a charge of 0, the search for a trapped electron found, as its lowest, one that has at most a quarter of its orbital on any one atom, and whose depth this method can't give. Such a carrier can still be a small polaron that one atom shares with its neighbours. By r²SCAN or r²SCAN+rVV10, with the self-interaction taken out, most that we examined had over two thirds of their orbital on seven atoms. Whatever that state's energy, the charges +1 and −1 cross 4.32 eV above the valence-band top and 1.21 eV below the conduction-band bottom, so the donor level is at least that deep. The charge of −3 may not be stable at all, since the state at a charge of 0 may lie lower.", "Counting from the valence-band top, the study from r²SCAN's energies, in HSE06's gap of 5.50 eV on r²SCAN's structure, has (+3/+1) at 3.79 eV; (+1/−3) unsettled at 4.19 eV.", "At a charge of −3, it has 4 Zr at 2.12 to 2.15 Å and 3 O at 2.67 to 2.72 Å, where O had 4 Zr at 2.13 to 2.29 Å and 3 O at 2.55 Å. At a charge of +1, it has 2 O at 1.50 to 1.54 Å and 1 Zr at 2.29 Å, where O had 4 Zr at 2.13 to 2.29 Å and 3 O at 2.55 Å (of which 3 Zr are now 2.35 to 3.33 Å away and 2 O are now 3.11 to 3.35 Å away), and lies 1.1 Å off the site.", "At a charge of −1 it can rearrange, but the best such structure that was found misses being stable by 0.11 eV where it comes nearest: it has 2 O at 1.53 to 2.61 Å and 4 Zr at 2.16 to 2.44 Å, where O had 4 Zr at 2.13 to 2.29 Å and 3 O at 2.55 Å (of which 1 O is now 2.83 Å away), and lies 0.6 Å off the site.", "The defect's own relaxation in HSE06 gained 0.03 eV at +3, 0.03 eV at +2, 0.03 eV at +1, 0.03 eV at −1, 0.01 eV at −2 and 0.01 eV at −3.", "The following capture's numbers are only for information, and aren't settled, since one of its two states isn't counted as stable. At a charge of +1 the defect can capture a hole from the valence-band top, which frees 3.75 eV. The atoms then move, by 1.9 amu^½ Å in mass-weighted distance, and give 0.92 eV to phonons, so the emission peaks at 2.83 eV. Of that relaxation, 0.31 eV is the correction for the cell's size, mostly for the ions' polarisation beyond it. The motion and its forces are only those within the cell. By the forces that set off that motion, the phonons' mean energy is 74 meV, and so the Huang–Rhys factor is 12. That makes the band 0.61 eV wide at half its height in the cold, and 0.65 eV at 300 K. The two states' parabolas cross 2.2 eV up, which is the classical barrier to capture without light. Any error in HSE06's gap passes into these energies. This capture is at the level (+2/+1), 3.75 eV above the valence-band top and 1.78 eV below the conduction-band bottom. That isn't among the levels above, since the state at a charge of +2 misses being stable by 0.20 eV where it comes nearest.", "The search stops at a charge of +3, though the defect may have more electrons to lose. So a level may be missing where the Fermi level is low. Runs beyond it were made, but some didn't settle or moved atoms too far out for this cell.", "These further numbers aren't settled. A state at a charge of 0 isn't counted, since a carrier is held only weakly or loosely, and a distortion that wasn't calculated might trap it. If it is counted, then by HSE06's own states, at +3, +2, +1, 0, −1, −2 and −3, (+1/−3) lies 1.26 eV below the conduction-band bottom, the metastable (+1/0) lies 1.18 eV below the conduction-band bottom and the uncounted state at a charge of 0 misses being stable by 0.09 eV.", "HSE06 often makes so wide a gap too narrow, by a few tenths of an eV or, in the widest, by over 2 eV, so levels may lie further from one edge or both than is given, and one just inside the true gap may be missed."], "on DD-RSH-CAM": ["Our DFT code then relaxed the perfect cell and seven of the defect's structures in DD-RSH-CAM, on the same lattice. The perfect cell's atoms moved by up to 0.06 Å, which gained 0.20 eV, and the defect's structures were given the same moves beforehand. The valence-band top and the gap of 6.48 eV are DD-RSH-CAM's by our DFT code for the crystal's own cell, whose atoms were relaxed likewise, but on a k-mesh and with its symmetry kept. That widened the gap by 0.08 eV. DD-RSH-CAM's share of exact exchange falls from 100% at short range to 20% at long range, which is the inverse of the crystal's electronic permittivity, and is half way between at 0.3 Å. Where a band edge is made of d levels whose shell isn't full, DD-RSH-CAM's gap can be far too wide: by 1 to 3 eV in the monoxides from MnO to NiO (Liu et al., 2020, J. Phys.: Condens. Matter 32, 015502). In our tests it is 0.7 eV too wide in TiO₂, whose shell is empty, and in LiCoO₂, whose cobalt has no moment, it is 6.5 eV where HSE06 gives 4.2.", "At each structure's end our DFT code searched for a lower electronic state, with the net spin free. The atoms were held in that search, so it can miss a state that is lower only once they have moved. For the states that count it found none more than 0.03 eV lower.", "With r²SCAN, VASP also relaxed the states that are stable or nearly so in a larger supercell, of 192 atoms whose images lie 14.4 Å apart, and corrected them likewise. That changed their energies by +0.11 eV at +3, +0.07 eV at +2, +0.03 eV at +1, −0.01 eV at −1, −0.02 eV at −2 and 0.00 eV at −3. DD-RSH-CAM wasn't run in that cell, and its energies at those charges are given the same changes. Any other charge takes the change of the nearest one that was repeated.", "As the Fermi level rises through the gap, the defect's charge seems to go from +3 to +1, then −3. (+3/+1) lies 4.66 eV above the valence-band top and 1.81 eV below the conduction-band bottom. It takes more than one electron at once (negative U), and there the charge +2 lies 0.21 eV higher. (+1/−3) isn't settled: at a charge of 0, the search for a trapped electron found, as its lowest, one that has at most a quarter of its orbital on any one atom, and whose depth this method can't give. Such a carrier can still be a small polaron that one atom shares with its neighbours. By r²SCAN or r²SCAN+rVV10, with the self-interaction taken out, most that we examined had over two thirds of their orbital on seven atoms. Whatever that state's energy, the charges +1 and −1 cross 4.95 eV above the valence-band top and 1.52 eV below the conduction-band bottom, so the donor level is at least that deep. The charge of −3 may not be stable at all, since the state at a charge of 0 may lie lower.", "Counting from the valence-band top, the study from r²SCAN's energies, in HSE06's gap of 5.5 eV, has (+3/+1) at 3.79 eV; (+1/−3) unsettled at 4.19 eV. That puts (+3/+1) 1.71 eV below HSE06's conduction-band bottom.", "At a charge of −3, it has 4 Zr at 2.13 to 2.16 Å and 3 O at 2.67 to 2.74 Å, where O had 4 Zr at 2.11 to 2.33 Å and 3 O at 2.54 to 2.57 Å. At a charge of +1, it has 2 O at 1.48 to 1.54 Å and 1 Zr at 2.31 Å, where O had 4 Zr at 2.11 to 2.33 Å and 3 O at 2.54 to 2.57 Å (of which 3 Zr are now 2.35 to 3.34 Å away and 2 O are now 3.14 to 3.36 Å away), and lies 1.1 Å off the site.", "At a charge of −1 it can rearrange, but the best such structure that was found misses being stable by 0.14 eV where it comes nearest: it has 2 O at 1.53 to 2.62 Å and 4 Zr at 2.17 to 2.47 Å, where O had 4 Zr at 2.11 to 2.33 Å and 3 O at 2.54 to 2.57 Å (of which 1 O is now 2.84 Å away), and lies 0.6 Å off the site.", "The defect's own relaxation in DD-RSH-CAM gained 0.13 eV at +3, 0.15 eV at +2, 0.13 eV at +1, 0.08 eV at −1, 0.04 eV at −2 and 0.05 eV at −3.", "The following capture's numbers are only for information, and aren't settled, since one of its two states isn't counted as stable. At a charge of +1 the defect can capture a hole from the valence-band top, which frees 4.45 eV. The atoms then move, by 2.1 amu^½ Å in mass-weighted distance, and give 0.94 eV to phonons, so the emission peaks at 3.51 eV. Of that relaxation, 0.31 eV is the correction for the cell's size, mostly for the ions' polarisation beyond it. The motion and its forces are only those within the cell. By the forces that set off that motion, the phonons' mean energy is 75 meV, and so the Huang–Rhys factor is 13. That makes the band 0.63 eV wide at half its height in the cold, and 0.66 eV at 300 K. The two states' parabolas cross 3.3 eV up, which is the classical barrier to capture without light. Any error in DD-RSH-CAM's gap passes into these energies. This capture is at the level (+2/+1), 4.45 eV above the valence-band top and 2.02 eV below the conduction-band bottom. That isn't among the levels above, since the state at a charge of +2 misses being stable by 0.21 eV where it comes nearest. In that state, with one unpaired electron and 66% of the atoms' spin on one B and two Zr, it has 2 O at 1.43 Å and 1 Zr at 2.44 Å, where O had 4 Zr at 2.11 to 2.33 Å and 3 O at 2.54 to 2.57 Å (of which 3 Zr are now 2.40 to 3.55 Å away and 2 O are now 3.26 to 3.45 Å away), and lies 1.3 Å off the site.", "The search stops at a charge of +3, though the defect may have more electrons to lose. So a level may be missing where the Fermi level is low. Runs beyond it were made, but some didn't settle or moved atoms too far out for this cell.", "These further numbers aren't settled. A state at a charge of 0 isn't counted, since a carrier is held only weakly or loosely, and a distortion that wasn't calculated might trap it. If it is counted, then by DD-RSH-CAM's own states, at +3, +2, +1, 0, −1, −2 and −3, (+1/−3) lies 1.59 eV below the conduction-band bottom, the metastable (+1/0) lies 1.52 eV below the conduction-band bottom and the uncounted state at a charge of 0 misses being stable by 0.08 eV."]}, "run_times": ["HSE06 single point, with a search for lower states, in our DFT code, 2 runs (96 atoms): 512 to 1,632 s each on 8 vCPUs (AMD EPYC, Intel Xeon).", "HSE06 relaxation, with a search for lower states, in our DFT code, 8 runs (96 atoms): 405 to 1,627 s each on 8 vCPUs (AMD EPYC).", "HSE06 band edges of the host in our DFT code (12 atoms): 16 s on 16 vCPUs (AMD EPYC).", "HSE06 relaxation of the host's own cell in our DFT code (12 atoms): 37 s on 8 vCPUs (AMD EPYC).", "HSE06 band edges of the host in our DFT code (12 atoms): 73 s on 8 vCPUs (Intel Xeon).", "DD-RSH-CAM single point, with a search for lower states, in our DFT code, 2 runs (96 atoms): 721 to 825 s each on 8 vCPUs (AMD EPYC).", "DD-RSH-CAM relaxation, with a search for lower states, in our DFT code, 8 runs (96 atoms): 855 to 2,840 s each on 8 vCPUs (AMD EPYC).", "DD-RSH-CAM band edges of the host in our DFT code (12 atoms): 26 s on 16 vCPUs (AMD EPYC).", "DD-RSH-CAM relaxation of the host's own cell in our DFT code (12 atoms): 79 s on 8 vCPUs (AMD EPYC).", "DD-RSH-CAM band edges of the host in our DFT code (12 atoms): 36 s on 8 vCPUs (AMD EPYC).", "HSE06 single point of a reference in our DFT code, 2 runs (2 to 12 atoms): 10 to 20 s each on 8 vCPUs (AMD EPYC).", "r²SCAN single point, with a search for lower states, in our DFT code, 4 runs (96 atoms): 106 to 828 s each on 8 vCPUs (AMD EPYC, Intel Xeon).", "r²SCAN single point of a reference in our DFT code, 2 runs (2 to 12 atoms): 4 to 9 s each on 8 vCPUs (AMD EPYC).", "G₀W₀ of the host in our DFT code (12 atoms): 18 s on 16 vCPUs (AMD EPYC).", "G₀W₀ of a doped supercell in our DFT code, 2 runs (96 atoms): 121 to 125 s each on 16 vCPUs (Intel Xeon)."]}